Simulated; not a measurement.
{"formula": "Co4Ir5", "space_group": "I4/mmm", "property": "Mössbauer parameters", "of": {"nucleus": "193Ir"}, "method": {"name": "r²SCAN", "program": "dft", "known_error": "These runs use the DFT code's usual PAW data, as the ground state did."}, "notes": ["The hyperfine field rests on the calculated magnetic order, leaves out its orbital and dipolar parts, which can be as large, and isn't given as a value. It has hardly been tested at this nucleus, and may be several times off.", "Spin–orbit coupling is left out, which can move the gradients at and beside Ir. In our tests it moved some heavy elements' by next to nothing, and Bi's in Bi₂Se₃ by over half.", "The gradients are those of the magnetic state, whose order, uneven filling of the orbitals or slight distortion can give a site a gradient or an asymmetry that the structure's symmetry forbids.", "Where the asymmetry is near 1, the signs and Vzz's axis say little.", "A range runs over a site's atoms, which the magnetic state makes differ.", "The remaining notes are on the crystal's structure and ground state.", "r²SCAN puts the magnetic metals Cr, Fe and Co too low in energy beside many of their compounds, so one that has been made can seem unstable, most of all where that element is among its competing phases.", "r²SCAN can give a metal moments that are too large, or that the real one lacks, and can choose the wrong order."], "caution": "The crystal's structure or ground state is in some doubt; see the notes after the results.", "structure": {"cell": {"a": 7.874, "c": 3.767}, "sites": [["Co", "8i", 0.3354, 0, 0], ["Ir", "2a", 0, 0, 0], ["Ir", "8h", 0.3317, 0.3317, 0]], "relaxed_in": "r²SCAN", "starting_structure": "a calculated one from the Alexandria database"}, "values": {"sites": {"Ir1": {"isomer_shift_mm_per_s": 0.59, "quadrupole_splitting_mm_per_s": -1.82, "Vzz_1e21_V_per_m2": -11.7, "asymmetry": 0.18, "Vzz_axis": "along c", "contact_hyperfine_field_T": null}, "Ir2": {"isomer_shift_mm_per_s": {"from": 0.62, "to": 0.75}, "quadrupole_splitting_mm_per_s": {"from": 1.05, "to": 1.42}, "Vzz_1e21_V_per_m2": {"from": 6.06, "to": 8.63}, "asymmetry": {"from": 0.66, "to": 0.88}, "Vzz_axis": "at right angles to c", "contact_hyperfine_field_T": null}}, "mean_isomer_shift_mm_per_s": 0.66}, "ground_state": {"method": "r²SCAN", "program": "dft", "energy_above_hull_meV_per_atom": 86, "magnetic_order": "antiferromagnetic"}, "notes_on_the_results": {"notes": ["The parameters are for atoms at rest. Velocities are for the γ ray of 73 keV. The splitting has the sign of eQVzz, for the ground level's tabulated quadrupole moment Q of +751 mb (Stone, IAEA, INDC(NDS)-0833, 2021). A site's number counts its element's sites in the structure's order.", "At Ir1 the calculation gives a contact hyperfine field of zero.", "At Ir2 the calculation gives a contact hyperfine field of size 0.0 to 25.8 T.", "By Löwdin's projections in the DFT code, Ir1's d orbitals hold 7.96 electrons, and dxy + dx²−y² − (dxz + dyz)/2 − dz² is +0.06, with z along the axis of Vzz; Ir2's d orbitals hold 7.94 electrons, and dxy + dx²−y² − (dxz + dyz)/2 − dz² is −0.06, with z along the axis of Vzz. These counts move charge from anions to cations, so they compare only between sites with like neighbours, and to about 0.03 electron. A positive imbalance makes Vzz more positive, but uneven p orbitals, which aren't counted, often outweigh it.", "The isomer shift is against Ir metal, from the density at the nucleus by a straight line that is fitted to the measured shifts of 7 sites. So few sites make the known error itself unsure, and five of them are complex ions, which we calculated in salts of our own choice.", "The remaining notes are on the crystal's structure and ground state.", "In its magnetic order, a distortion strains the crystal by up to 0.5% and shifts atoms by up to 0.04 Å, which is averaged out in the structure that is given."]}, "run_times": {"this_property": ["r²SCAN single point with electric field gradients (18 atoms, 768 k-points, spin-polarised): 6.1 min on 16 vCPUs (Intel Xeon).", "r²SCAN single point with electric field gradients on a coarser k-mesh as a check (18 atoms, 450 k-points, spin-polarised): 3.4 min on 16 vCPUs (Intel Xeon).", "r²SCAN single point (18 atoms, 648 k-points, spin-polarised): 70 s on 16 vCPUs (AMD EPYC).", "Together these used 2.8 vCPU-hours."]}}